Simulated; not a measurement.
{"formula": "Ba5Y8Mn4O21", "space_group": "I4/m", "property": "core-level shift in X-ray photoemission", "of": {"line": "O 1s", "reference": "IrO₂, in space group 136"}, "method": {"name": "r²SCAN without a U or spin–orbit coupling, with a core electron taken out of one atom in a supercell of 76 atoms, and the valence electrons relaxed (ΔSCF). Our own script subtracts the reference crystal's result", "program": "VASP 6.6.1, with our DFT code and pydefect 0.10.1 for a charged supercell's images", "known_error": "Our only tests on magnets were ten lines of Fe, Co, Ni, NiO, Co₃Sn₂S₂, CuBi₂O₄ and VN (to which r²SCAN gives moments), of which divalent Cu's lay 1.5 eV below the measured one, and the others from 0.7 below to 0.4 above, while in ionic oxides without moments most lines were about 1 eV too high."}, "notes": ["The spins were started in the crystal's antiferromagnetic order, but without its U. The reference, IrO₂, is calculated with no moments allowed, so any shift includes what the moments themselves do.", "The hole leaves the supercell charged. The screening part includes a correction of +0.43 eV for its periodic images, with the electrons' permittivity of 4.6 to 4.7 that our DFT code gives in PBEsol+U.", "Counted from the valence band's top, as the known error's measurements of such crystals are too, a shift tells as much of that top as of the atom's charge. Counted from the Fermi level, as most spectra are, the line would lie higher by up to that top's real distance from the conduction band. The top is r²SCAN's, whose error differs between kinds of state, so a small shift between two crystals with unlike tops may be the functional's.", "The sites of O are numbered as the structure lists them, and a value without a site is the mean over its atoms.", "A positive shift is a higher binding energy than the reference's. The initial-state part is from the level's depth in the ground state, and the screening part is positive where the hole is screened less well than in the reference. Satellites, vibrations and surfaces are left out.", "The level's depth is from the crystal's own cell, and the screening part from two runs of the supercell with the same settings, with the hole and without. There the hole's atom is a species of its own, and the others may have softer PAW files.", "The reference was calculated at its measured structure.", "The remaining notes are on the crystal's structure and ground state.", "In our tests on oxides of divalent Mn or Ni, the gap in r²SCAN with a U was mostly too narrow, by up to 1.8 eV.", "r²SCAN+U can choose the wrong magnetic order, or give one to a crystal that really has none."], "caution": "The crystal's structure or ground state is in some doubt; see the notes after the results.", "values": {"binding_energy_from_the_valence_band_top_eV": 529.74, "binding_energy_shift_eV": -0.26, "initial_state_part_eV": -1.61, "screening_part_eV": 1.35, "binding_energy_from_the_valence_band_top_by_site_eV": {"O1": 529.68, "O2": 529.51, "O3": 529.7, "O4": 529.9}, "binding_energy_shift_by_site_eV": {"O1": -0.32, "O2": -0.49, "O3": -0.3, "O4": -0.1}, "initial_state_part_by_site_eV": {"O1": -1.87, "O2": -1.71, "O3": -1.63, "O4": -1.51}, "screening_part_by_site_eV": {"O1": 1.55, "O2": 1.22, "O3": 1.34, "O4": 1.4}, "counted_from": "the valence band's top", "reference_counted_from": "the Fermi level"}, "structure": {"cell": {"a": 13.876, "c": 5.751}, "sites": [["Ba", "2a", 0, 0, 0], ["Ba", "8h", 0.139, 0.4657, 0], ["Y", "8h", 0.1696, 0.7519, 0], ["Y", "8h", 0.3582, 0.5889, 0], ["Mn", "8h", 0.0402, 0.2492, 0], ["O", "2b", 0, 0, 0.5], ["O", "8h", 0.038, 0.6269, 0], ["O", "16i", 0.0485, 0.8222, 0.2511], ["O", "16i", 0.1489, 0.2574, 0.2507]], "relaxed_in": "r²SCAN+U (U = 1.7 eV on Mn)", "starting_structure": "a calculated one from the Materials Project"}, "ground_state": {"method": "r²SCAN+U", "program": "our DFT code", "energy_above_hull_meV_per_atom": 0, "magnetic_order": "antiferromagnetic"}, "notes_on_the_results": {"notes": ["The remaining notes are on the crystal's structure and ground state.", "In rougher runs, whose k-points may differ, another magnetic order lies only 2.0 meV per Mn above the one that is given, and has a gap in r²SCAN+U that is about 0.3 eV narrower."]}, "run_times": {"this_property": ["Our DFT code, PBEsol+U DFPT permittivity and Born charges with their ground state (76 atoms, 18 k-points, further k-points of its own for the field's response, spin-polarised): 13 min on 16 vCPUs (AMD EPYC).", "pydefect, image-charge correction: 3 s on 4 vCPUs (AMD EPYC).", "Its runs, timed or not, include those on its reference."]}}